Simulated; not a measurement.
{"formula": "Na2TlGaSe4", "space_group": "I-42m", "property": "Bader charges", "method": {"name": "r²SCAN+rVV10, with Bader's analysis of the density", "program": "our DFT code", "known_error": "In our tests on over 100 crystals, our DFT code's and VASP's mean charges of an element differed by 0.01 e in the median, and by about 0.3 e at most, in perchlorates, where our DFT code's match a calculation with all the electrons."}, "notes": ["A Bader charge is not an oxidation state: in a salt it's usually smaller, and in an alloy it also counts how the atoms share the space.", "Our own script averages the atoms' charges, and gives any maximum of the density on a bond between two like atoms of a non-metal or metalloid to those atoms.", "The values leave out spin–orbit coupling.", "The remaining notes are on the crystal's structure and ground state.", "The gap in r²SCAN+rVV10 is typically 20 to 30% too narrow, by our tests."], "values": {"mean_charges_e": {"Na": 0.87, "Tl": 0.74, "Ga": 1.07, "Se": -0.89}, "mean_basin_volumes_Å3": {"Na": 10.3, "Tl": 22.8, "Ga": 13.6, "Se": 34.0}}, "structure": {"cell": {"a": 7.591, "c": 6.701}, "sites": [["Na", "4c", 0, 0.5, 0], ["Tl", "2a", 0, 0, 0], ["Ga", "2b", 0, 0, 0.5], ["Se", "8i", 0.1795, 0.1795, 0.2786]], "relaxed_in": "r²SCAN+rVV10", "starting_structure": "a calculated one from the Alexandria database"}, "ground_state": {"method": "r²SCAN+rVV10", "program": "our DFT code", "energy_above_hull_meV_per_atom": 19, "magnetic_order": "none"}, "run_times": {"this_property": ["Our DFT code, r²SCAN+rVV10 single point with Bader charges (8 atoms, 192 k-points): 32 s on 4 vCPUs (Intel Xeon)."]}}